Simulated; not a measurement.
{"formula": "EuMnOsP2", "space_group": "I-4m2", "property": "magnetic ground state among collinear orders", "method": {"name": "r²SCAN", "program": "dft", "known_error": "On metals of V to Ni other than oxides and halides in our tests, it told rightly whether a magnet has a net moment or is an antiferromagnet in 82 of 96, made strong magnets' net moments 14% too large on average, and gave moments to 13 of 22 that have no magnetic order. Its competing phases and elements may have used any of our builds. Put on one zero, their energies agreed within 0.13 meV per atom in nine of ten, but about one magnetic run in fifty ended in another state."}, "notes": ["The moments are spins alone, and a site's is that within a sphere whose radius is about 0.4 of its atom's shortest bond.", "The values with spin–orbit coupling rest on a further run, with no atom moved and the spins started along c. All the others leave it out.", "r²SCAN puts Eu's filled 4f levels too high, which narrows the gap of a compound of divalent Eu or closes it, and its volume can be 5% too small.", "Plain r²SCAN's moments in the antiferromagnetic metals that we tested were about right where the measured ones are large, but 1 to 2 μB too high where those are about 2 μB or less. Plain r²SCAN also gives moments, small or large, to many metals that have no magnetic order."], "caution": "Some of these results are doubtful; see the notes after them.", "values": {"magnetic_order": "antiferromagnetic", "kind_of_order_is_decided_in_this_method": true, "net_moment_μB_per_formula_unit": 0.0, "site_moments_μB": {"Eu": [6.8, -6.8], "Mn": [2.85, -2.85], "Os": [0.05, -0.05], "P": [0.09, -0.09, 0.03, -0.03]}, "with_spin_orbit": {"sizes_of_spin_moments_μB": {"Eu": 6.76, "Mn": 2.85}}, "without_it_on_the_same_k_points": {"sizes_of_spin_moments_μB": {"Eu": 6.8, "Mn": 2.84}}, "list_of_orders": [{"order": "the ground state's order (spins opposed in none of the Mn–Mn pairs at 3.83 Å, none at 5.41 Å, all at 6.57 Å, none of the Eu–Eu pairs at 3.83 Å and half of the Eu–Mn pairs at 3.55 Å)", "energy_meV_per_magnetic_atom": -2.4}, {"order": "parallel spins", "energy_meV_per_magnetic_atom": 0}, {"order": "Eu opposed to Mn (spins opposed in none of the Mn–Mn pairs at 3.83 Å, none at 5.41 Å, none at 6.57 Å, none of the Eu–Eu pairs at 3.83 Å and all of the Eu–Mn pairs at 3.55 Å)", "energy_meV_per_magnetic_atom": 5.0}, {"order": "spins opposed in all of the Mn–Mn pairs at 3.83 Å, none at 5.41 Å, half at 6.57 Å, none of the Eu–Eu pairs at 3.83 Å and half of the Eu–Mn pairs at 3.55 Å", "energy_meV_per_magnetic_atom": 17.1}]}, "structure": {"cell": {"a": 3.84, "c": 11.81}, "sites": [["Eu", "2a", 0, 0, 0], ["Mn", "2c", 0, 0.5, 0.25], ["Os", "2d", 0, 0.5, 0.75], ["P", "4e", 0, 0, 0.3642]], "relaxed_in": "r²SCAN", "starting_structure": "a calculated one from the Open Quantum Materials Database"}, "ground_state": {"method": "r²SCAN", "program": "dft", "energy_above_hull_meV_per_atom": 51}, "notes_on_the_results": {"notes": ["By their coarse meshes of k-points, the list's energies can be several meV off.", "The crystal's relaxation moved far from the starting structure.", "Mn spins are parallel out to 5.43 Å, and opposed in all of the Mn–Mn pairs at 6.50 Å and in none at 7.68 Å. Eu spins are parallel out to 5.43 Å, and opposed in all of the Eu–Eu pairs at 6.50 Å and in none at 7.68 Å. The spins form alternating (100) layers, 1.9 Å apart.", "This is the lowest state found from 14 collinear starts. The list's distances and energies, per Eu or Mn atom, are from rougher runs with fewer k-points, on the structure relaxed from parallel spins. With the two compared states relaxed and with the full k-points, this state lies 4.5 meV per Eu or Mn atom below parallel spins. The list leaves out further states, from +12.3 up."]}}